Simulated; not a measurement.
{"material": "amorphous SiO₂/largely crystalline HfO₂ with an oxide layer of 50% Lu and 50% Yb", "family": "dipole layers between amorphous silica and largely crystalline hafnia", "design": {"dopant": "Lu", "codopant": "Yb", "share": 50}, "added_cations_1e14_per_cm2": {"Lu": 3.63, "Yb": 3.63}, "method": "Learned potentials made this structure. NEP89 quenched the two films, and PET-MAD relaxed them, and then, with every mass set to 25 u, melted the middle of the stack at 5000 K, held it at 3200 K for 4.5 ps, cooled it to 1400 K in 9 ps and then to 100 K, and relaxed it. r²SCAN in VASP at 420 eV (PAW, Γ point, dipole correction) then relaxed it for up to 12 steps, towards 0.12 eV/Å. Atoms tagged 0 stayed where the potentials put them, and those tagged 2 moved as one body. A threshold shift is the vacuum step of a blank, which is the same stack with a layer of HfO₂, less this stack's. The learned potential is poor for open 4f shells, so it melted Lu in place of Yb, and only the DFT relaxation tells the two apart. There Yb is trivalent, with its 4f electrons held in the core, so their levels are left out of the gap. Our DFT code has no PAW file of Eu, Gd or Yb with 4f in the core, so VASP calculated these cells. The undoped ones are our DFT code's.", "check_against_measurements": "This method missed its check: for six elements, differences between mean shifts were 0.32 V off, where 0.25 was allowed and predicting no change gives 0.44. That supports a large change's direction, and not its size. The other quantities are unchecked. No measured shift was compared for Lu. No measured shift was compared for Yb.", "limits": "There is no silicon channel, gate metal or fixed charge, and the layer was put at the interface by hand. The potentials have no explicit long-range electrostatics. PET-MAD's energies favour large dipoles more than r²SCAN's do, so it probably exaggerates differences between layers. The slab's free faces can set its gap. The melt's height is fixed by an assumed volume for each oxide, which the added thickness mostly repeats.", "note": "This is one small glass. Its step scatters from glass to glass by 0.6 to 1.2 V, depending on the layer, so only the mean of many is a prediction. A state's shares are of its weight inside VASP's PAW spheres, and another division would give other shares.", "zero_of_the_shifts": "The blank only adds HfO₂ to HfO₂, which should shift nothing, yet its vacuum step lies 0.26 ± 0.05 V from that of the stack with no layer, for an unknown cause. So the zero of these shifts is unsure by about that much, and those from the blank were mostly more negative than the measured ones.", "threshold_shift_of_all_cells_V": {"mean": -0.288, "standard_error": 0.083, "cells": 128, "mean_from_the_stack_with_no_layer": -0.023}, "r2SCAN": {"vacuum_step_hafnia_less_silica_eV": -1.229, "slab_gap_eV": 3.864, "highest_filled_state_shares": {"O": 0.93, "Si": 0.0, "Hf": 0.07, "Lu": 0.0, "Yb": 0.0}, "lowest_empty_state_shares": {"O": 0.3, "Si": 0.06, "Hf": 0.15, "Lu": 0.17, "Yb": 0.32}, "threshold_shift_V": -0.715, "largest_force_left_eV_per_angstrom": 3.398, "dopants": {"Lu": {"effective_coordination_number": 4.96, "oxygen_bond_angstrom": 2.199, "share_of_its_oxygens_on_Si": 0.5, "share_of_its_oxygens_on_Hf": 0.44}, "Yb": {"effective_coordination_number": 4.65, "oxygen_bond_angstrom": 2.208, "share_of_its_oxygens_on_Si": 0.22, "share_of_its_oxygens_on_Hf": 0.72}}, "Si_O_Si_bridges": 42, "oxygens_on_one_Si": 12, "O_O_bonds": 0}, "structure_from_the_learned_potentials": {"cell_angstrom": [10.5, 10.5, 29.0], "elements": "O O O O O Si Si O Si Si Si Si O O O O O O Si O O O Si O Si Si O Si Si O O O O O O Si O O O O Si O O O O Si Si Si O O O Si Si Si O O O O O O O Si O O O Si O O Si Si O O Hf Hf O Hf Hf O Hf O O O O O Hf O O O O Hf O O Hf Hf Hf Hf Hf O Hf O O Hf Hf O O O O O O O O Hf O O Hf O Hf O O O O O Hf O O Hf O O O O O Hf O O O O Hf O Hf O O O Hf O O O O Lu O Yb O Lu Yb Yb O O O Lu Yb O O Lu O O", "tags": "11100010101011010011110001001100010111001110101101010011110111000111000021212112221112111112212111112221211122222222222121111112212221112112122211111111111111111111", "positions_angstrom": [[7.254, 0.649, 9.645], [1.304, 7.595, 9.878], [5.294, 7.279, 12.367], [3.056, 2.138, 5.262], [9.836, 2.84, 7.554], [6.588, 8.017, 8.511], [9.037, 5.782, 12.088], [6.633, 6.939, 7.307], [2.733, 8.183, 9.355], [5.746, 5.693, 6.819], [5.75, 3.559, 11.348], [9.728, 3.36, 6.0], [9.561, 9.863, 10.382], [7.855, 6.944, 12.084], [7.892, 8.933, 8.356], [1.858, 10.349, 10.972], [4.562, 0.267, 6.429], [6.863, 2.815, 7.494], [6.413, 6.641, 11.372], [9.471, 2.296, 15.429], [6.641, 2.186, 11.732], [6.392, 7.376, 9.952], [1.737, 2.535, 6.095], [1.404, 1.349, 7.171], [3.181, 6.99, 6.674], [0.826, 5.992, 10.064], [0.522, 5.616, 8.503], [4.098, 9.515, 7.295], [2.362, 5.917, 17.434], [3.58, 8.241, 10.76], [2.936, 9.624, 8.447], [5.341, 8.984, 8.184], [10.031, 4.957, 6.125], [10.162, 0.807, 12.293], [1.696, 6.51, 6.273], [0.306, 0.41, 10.867], [1.786, 5.613, 14.263], [0.802, 8.095, 15.024], [3.284, 7.019, 8.309], [5.412, 4.876, 8.18], [3.29, 0.389, 11.621], [0.418, 1.587, 9.731], [6.392, 5.047, 11.105], [1.871, 3.975, 6.864], [4.618, 3.806, 12.429], [6.883, 3.196, 5.9], [2.086, 7.16, 14.769], [0.23, 5.102, 14.2], [3.531, 8.483, 6.173], [10.054, 6.245, 13.269], [0.426, 2.668, 5.139], [3.952, 8.187, 12.339], [5.512, 3.273, 8.294], [0.095, 1.511, 8.127], [9.8, 5.948, 10.683], [8.503, 4.362, 12.612], [1.78, 5.078, 10.993], [0.513, 3.599, 13.615], [6.562, 4.777, 5.77], [2.861, 1.617, 12.555], [6.706, 9.931, 11.821], [8.489, 10.211, 9.126], [9.449, 0.382, 8.029], [4.343, 6.039, 6.094], [8.344, 2.953, 5.292], [6.271, 0.717, 10.984], [5.331, 3.019, 9.856], [5.6, 9.413, 20.222], [0.892, 5.282, 6.965], [4.426, 1.811, 6.052], [4.299, 2.592, 7.476], [5.72, 2.302, 5.204], [7.421, 1.829, 23.431], [0.299, 2.869, 19.743], [2.168, 0.686, 23.85], [0.578, 8.003, 19.771], [3.92, 1.836, 23.43], [0.316, 9.155, 18.024], [9.174, 0.214, 18.53], [2.165, 5.939, 23.858], [0.417, 3.089, 21.852], [9.168, 8.379, 23.799], [9.978, 4.972, 15.606], [9.026, 10.35, 16.484], [4.049, 2.894, 19.726], [5.672, 0.685, 23.853], [10.46, 3.745, 17.987], [2.169, 3.68, 20.093], [2.065, 9.566, 20.088], [7.433, 2.933, 19.614], [9.038, 1.724, 19.971], [0.415, 5.614, 22.043], [3.915, 7.089, 23.428], [2.122, 10.415, 18.081], [9.168, 9.747, 22.321], [5.588, 5.385, 18.266], [7.455, 8.227, 19.791], [5.722, 4.318, 20.156], [9.504, 5.495, 18.333], [7.406, 9.508, 18.323], [9.165, 5.937, 23.861], [0.417, 1.832, 23.431], [5.669, 9.75, 22.325], [7.564, 1.612, 17.918], [5.667, 5.941, 23.857], [2.206, 7.053, 20.259], [7.88, 0.758, 13.94], [5.81, 1.753, 19.903], [7.42, 0.364, 22.033], [5.667, 3.127, 23.805], [9.169, 3.124, 23.813], [2.167, 9.753, 22.322], [2.164, 8.38, 23.794], [0.417, 8.34, 21.841], [7.418, 7.086, 23.43], [0.417, 0.367, 22.035], [9.167, 4.496, 22.338], [7.427, 3.087, 21.852], [5.664, 8.382, 23.8], [7.596, 4.587, 18.03], [3.918, 8.341, 21.842], [9.188, 6.985, 19.685], [9.596, 8.444, 16.054], [2.321, 4.418, 16.896], [0.579, 1.262, 18.494], [7.67, 1.425, 15.795], [8.474, 8.402, 14.52], [7.422, 8.336, 21.843], [3.917, 5.613, 22.045], [4.753, 3.562, 17.94], [3.921, 0.367, 22.037], [5.668, 4.501, 22.335], [2.17, 3.127, 23.805], [5.701, 5.502, 16.265], [9.219, 4.294, 20.151], [5.871, 7.031, 19.407], [0.416, 7.088, 23.427], [2.766, 6.965, 16.217], [3.892, 7.982, 19.722], [9.166, 0.68, 23.851], [9.23, 9.492, 20.196], [7.42, 5.613, 22.044], [2.165, 4.5, 22.334], [3.92, 3.089, 21.848], [5.334, 1.188, 15.917], [3.462, 1.256, 18.78], [2.059, 0.723, 16.197], [0.962, 2.851, 16.202], [3.671, 6.194, 18.417], [8.461, 9.587, 12.828], [0.902, 6.401, 18.113], [9.122, 2.438, 13.288], [3.52, 0.886, 14.692], [5.524, 0.23, 18.432], [3.096, 2.913, 14.793], [6.976, 3.293, 15.258], [8.686, 6.856, 16.977], [7.739, 5.2, 15.724], [4.861, 3.471, 15.835], [4.623, 0.626, 10.708], [3.818, 9.197, 18.095], [2.558, 3.809, 12.665], [3.035, 7.622, 13.541], [3.857, 9.799, 12.778]]}, "structure_after_r2SCAN": {"cell_angstrom": [10.5, 10.5, 29.0], "elements": "O O O O O Si Si O Si Si Si Si O O O O O O Si O O O Si O Si Si O Si Si O O O O O O Si O O O O Si O O O O Si Si Si O O O Si Si Si O O O O O O O Si O O O Si O O Si Si O O Hf Hf O Hf Hf O Hf O O O O O Hf O O O O Hf O O Hf Hf Hf Hf Hf O Hf O O Hf Hf O O O O O O O O Hf O O Hf O Hf O O O O O Hf O O Hf O O O O O Hf O O O O Hf O Hf O O O Hf O O O O Lu O Yb O Lu Yb Yb O O O Lu Yb O O Lu O O", "tags": "11100010101011010011110001001100010111001110101101010011110111000111000021212112221112111112212111112221211122222222222121111112212221112112122211111111111111111111", "positions_angstrom": [[7.297, 0.677, 9.604], [1.29, 7.648, 9.853], [5.305, 7.177, 12.299], [3.056, 2.138, 5.262], [9.836, 2.84, 7.554], [6.588, 8.017, 8.511], [9.154, 5.965, 12.011], [6.633, 6.939, 7.307], [2.739, 8.189, 9.341], [5.746, 5.693, 6.819], [5.772, 3.581, 11.35], [9.728, 3.36, 6.0], [9.615, 9.921, 10.379], [7.89, 7.016, 12.047], [7.892, 8.933, 8.356], [1.925, 10.371, 10.898], [4.562, 0.267, 6.429], [6.863, 2.815, 7.494], [6.48, 6.629, 11.327], [9.834, 2.444, 15.194], [6.742, 2.248, 11.617], [6.414, 7.348, 9.925], [1.737, 2.535, 6.095], [1.404, 1.349, 7.171], [3.181, 6.99, 6.674], [0.8, 6.047, 10.044], [0.522, 5.616, 8.503], [4.098, 9.515, 7.295], [2.678, 5.824, 17.321], [3.598, 8.254, 10.724], [2.936, 9.624, 8.447], [5.341, 8.984, 8.184], [10.031, 4.957, 6.125], [10.306, 0.915, 12.259], [1.696, 6.51, 6.273], [0.382, 0.48, 10.831], [2.047, 5.61, 14.036], [0.948, 7.956, 15.044], [3.284, 7.019, 8.309], [5.412, 4.876, 8.18], [3.378, 0.421, 11.514], [0.471, 1.648, 9.702], [6.493, 5.029, 11.097], [1.871, 3.975, 6.864], [4.788, 3.816, 12.603], [6.883, 3.196, 5.9], [2.291, 7.146, 14.688], [0.443, 5.237, 13.925], [3.531, 8.483, 6.173], [10.405, 6.45, 12.96], [0.426, 2.668, 5.139], [4.057, 8.233, 12.27], [5.512, 3.273, 8.294], [0.095, 1.511, 8.127], [9.708, 6.031, 10.54], [8.566, 4.709, 12.82], [1.749, 5.147, 10.978], [0.607, 3.788, 13.2], [6.562, 4.777, 5.77], [2.971, 1.607, 12.49], [6.706, 9.953, 11.788], [8.515, 10.202, 9.121], [9.449, 0.382, 8.029], [4.343, 6.039, 6.094], [8.344, 2.953, 5.292], [6.325, 0.745, 10.936], [5.226, 3.095, 9.87], [6.006, 9.385, 19.985], [0.892, 5.282, 6.965], [4.426, 1.811, 6.052], [4.299, 2.592, 7.476], [5.72, 2.302, 5.204], [7.818, 1.761, 23.183], [0.665, 2.919, 19.492], [2.565, 0.618, 23.602], [0.928, 8.008, 19.54], [4.317, 1.768, 23.182], [0.618, 9.205, 17.843], [9.553, 0.268, 18.321], [2.562, 5.871, 23.61], [0.815, 3.021, 21.604], [9.565, 8.311, 23.552], [10.26, 5.153, 15.364], [9.379, 10.528, 16.288], [4.441, 2.954, 19.48], [6.07, 0.617, 23.606], [10.744, 3.735, 17.732], [2.541, 3.689, 19.867], [2.331, 9.65, 19.89], [7.795, 2.977, 19.42], [9.467, 1.732, 19.74], [0.812, 5.546, 21.796], [4.313, 7.021, 23.18], [2.492, 10.403, 17.949], [9.566, 9.679, 22.073], [6.017, 5.378, 17.999], [7.858, 8.242, 19.512], [6.064, 4.339, 19.909], [9.786, 5.502, 18.062], [7.802, 9.57, 18.097], [9.563, 5.869, 23.613], [0.814, 1.764, 23.183], [6.066, 9.682, 22.077], [7.927, 1.668, 17.76], [6.065, 5.873, 23.609], [2.622, 7.143, 19.942], [8.137, 0.899, 13.819], [6.152, 1.802, 19.616], [7.818, 0.296, 21.785], [6.064, 3.06, 23.557], [9.566, 3.056, 23.565], [2.564, 9.685, 22.074], [2.562, 8.312, 23.546], [0.814, 8.272, 21.593], [7.816, 7.018, 23.182], [0.814, 0.299, 21.787], [9.565, 4.428, 22.09], [7.824, 3.019, 21.604], [6.061, 8.314, 23.552], [7.92, 4.555, 17.944], [4.316, 8.273, 21.594], [9.533, 7.008, 19.409], [9.784, 8.499, 15.952], [2.608, 4.316, 16.798], [0.989, 1.352, 18.18], [7.94, 1.529, 15.659], [8.663, 8.442, 14.422], [7.82, 8.268, 21.596], [4.314, 5.546, 21.797], [5.177, 3.616, 17.592], [4.318, 0.299, 21.79], [6.065, 4.434, 22.088], [2.567, 3.059, 23.557], [6.146, 5.561, 15.979], [9.63, 4.304, 19.94], [6.302, 7.048, 19.044], [0.813, 7.02, 23.179], [3.068, 6.806, 16.053], [4.367, 7.948, 19.468], [9.564, 0.612, 23.603], [9.582, 9.507, 19.975], [7.817, 5.545, 21.796], [2.562, 4.432, 22.086], [4.317, 3.021, 21.6], [5.734, 1.317, 15.786], [3.829, 1.323, 18.523], [2.45, 0.6, 16.029], [1.298, 2.75, 16.083], [4.051, 6.125, 18.223], [8.603, 9.712, 12.754], [1.216, 6.371, 17.955], [9.262, 2.611, 13.203], [4.029, 0.973, 14.634], [5.906, 0.278, 18.172], [3.219, 2.917, 14.629], [7.392, 3.367, 14.962], [8.867, 6.867, 16.787], [8.108, 5.282, 15.298], [5.192, 3.612, 15.427], [4.682, 0.672, 10.565], [4.182, 9.198, 17.932], [2.662, 3.703, 12.501], [3.155, 7.753, 13.486], [4.018, 9.86, 12.652]]}, "run_times": ["melt and quench of 2 cells with the learned potential PET-MAD, 64 runs (164 atoms): 2,031 to 5,452 s each on 4 vCPUs (AMD EPYC, Intel Xeon).", "r²SCAN relaxation in VASP, 128 runs (164 atoms): 2,058 to 8,592 s each on 16 vCPUs (AMD EPYC, Intel Xeon).", "HSE06 single point in VASP, 4 runs (164 atoms): 1,301 to 2,022 s each on 16 vCPUs (AMD EPYC, Intel Xeon)."]}